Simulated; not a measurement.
{"reaction": "[FeI(H₂O)₅]²⁺ + I⁻ ⇌ [FeI₂(H₂O)₄]⁺ + H₂O", "what": "Binding of I⁻, to give Fe(III) with 2 × iodide, at a net charge of +1", "ligand": {"name": "iodide", "as_a_neutral_molecule": "HI", "SMILES_without_its_movable_protons,_and_with_its_donors_numbered": "[I-:1]"}, "about": "An equilibrium in water at 25 °C and infinite dilution, of the sort that decides what wet etches, cleans and polishes dissolve and keep in solution. A complex here has one central atom, and is given in its lowest form found, with whatever number of bound waters that has. Ions and ligands are crossed to fill series, so many of these species would really precipitate, polymerise or react further, or form too slowly to be seen, and none of that is considered.", "series": ["Binding of I⁻, to give M(III) with 2 × iodide, at a net charge of +1", "Binding of L, with a charge of −1, to give Fe(III) with 2 × L, at a net charge of +1", "Binding of I⁻, to give Fe(III) with n × iodide, at a net charge of +3 − n"], "method": {"solvent": "There are two models of the water, both inside a continuum. The fuller one gives each solute 12 explicit outer waters, beyond any that are bound to its centre. The other has no outer waters. The continuum has no hydrogen bonds, and hydrates small or highly charged ions too weakly, so without outer waters a reaction that neutralises charge is often too favourable by many powers of ten.", "structures": "The learned potential OrbMol-v2, with a cheap continuum and corrections from DFT, searched the number of bound waters, the donors, the protons' places, the shape and the conformation. The lowest forms were then relaxed in B3LYP-D4 by PySCF, in C-PCM water with SMD's radii, with def2-SVP on H to F, def2-TZVP on heavier atoms (less the main groups' f functions), and diffuse functions on N, chalcogens and halogens. They were ranked by their free energy in ωB97M-V, the main method, less 8 kJ/mol for each bound water, which is our estimate of its gain from outer waters. The lowest was given outer waters, as were any close second and any likely form with one or two more bound waters, which may last only among outer ones. The lowest of those was then taken, by that method and the potential's vibrations, or by DFT's own where those were in doubt. It's used in every method. The model with no outer waters uses the form from which that cluster was begun, which needn't be its own lowest. Except under its clusters, a species is described below as it is with no outer waters.", "outer_waters": "The learned potential searched about 250 arrangements of the outer waters on that form, and B3LYP-D4 relaxed the whole of the likeliest cluster in which the solute keeps its protons and ligands. Its vibrations are from one-sided differences of DFT's forces, less the potential's estimate of their anharmonic error. A solute X has the chemical potential of X(H₂O)₁₂, less that of (H₂O)₁₂ at a twelfth of the liquid's concentration. One minimum so stands for the liquid's many arrangements. Bound waters may come off as it relaxes, which leaves more than 12 outer ones, and those further ones are subtracted at water's own chemical potential. The solute's conformation isn't searched again among the waters, so it may keep an inner hydrogen bond that they would really open. A free ligand, or an ion with only water's ligands, usually has the mean of two or three independent searches. Any CCSD(T) value with outer waters is ωB97M-V's, plus what CCSD(T) changes in the reaction without them, in which each proton is for this counted as H₃O⁺ less H₂O. There is none if a species has another form among the waters.", "free_energies": "All methods share the terms for nuclear motion: a rigid rotor with B3LYP-D4's unscaled harmonic vibrations, from differences of its forces, with Grimme's free-rotor entropy for modes under about 100 cm⁻¹. Small imaginary wavenumbers, which waters' nearly free turns often give, count as real. The terms include the spin's multiplicity and the symmetry number, which for a complex and its clusters is that of its donors on the nearest ideal polyhedron, halved if it's chiral and its ligand isn't. A linear complex has the whole molecule's, if that is larger. Other forms, conformers and orbital degeneracy aren't counted. Solutes are at 1 mol/L, and water is the pure liquid.", "stand_ins": "So it searched again, with a closed-shell element standing in for the centre, for the forms of [FeI(H₂O)₅]²⁺, and for the forms of [FeI₂(H₂O)₄]⁺. DFT relaxed both results with the real element, and the second was taken if it was clearly lower or a new form.", "energies": "Final energies are single points by PySCF, in the def2-TZVPD basis with density fitting, in SMD's continuum of water at 25 °C, with SMD18's radii for Br and I and at least 2 Å for each metal. Elements past Kr have def2's scalar-relativistic core potentials, and there is no other relativity, no spin–orbit coupling and no counterpoise correction. The second continuum is C-PCM, with 1.2 times the van der Waals radii (1.32 Å for H, and at least 2.4 Å for metals) and no surface tensions. The values in a vacuum are on the same structures. There most ions with two or more negative charges don't bind their last electrons, which only the basis holds in. Open shells are unrestricted. Several fillings of the centre's open shell were tried where its levels lie close.", "water": "With outer waters, a water molecule's chemical potential is the step from (H₂O)₁₂ to (H₂O)₁₃, by the means of about 16 searches of each. Without them, it's that of one molecule in the continuum, at 55.34 mol/L.", "properties": "Charges, spins and Wiberg's bond orders are of ωB97M-V's orbitals in SMD, in intrinsic atomic orbitals that are built on the free atoms' Hartree–Fock orbitals. The frontier levels are that calculation's too, where the lowest empty one is often a diffuse state, and the dipole is about the centre of mass.", "tests": "Of 464 species that were searched again with twice the starts, 13 came out over 14 kJ/mol lower with outer waters, which is 2.5 powers of ten in a constant, and 13 as much higher. The largest fall was 25 kJ/mol. Of 925 searches of outer waters on ions that had several, 1 ended over 25 kJ/mol above their middle one, or the lower of two. Such a stray is left out, but wouldn't be noticed in a complex with a ligand, which nearly always has only one. In 189 reactions with no outer waters, ωB97M-V/def2-QZVPPD was 2.9 kJ/mol from the main method on average (4.2% of their free energies' mean size). In 189 reactions with no outer waters, ωB97M-V by Psi4 was 0.9 kJ/mol from the main method on average (1.3% of their free energies' mean size).", "runs": "The runs below include those on rival forms, whose warnings needn't apply to the forms that are used."}, "results": [{"model": "with 12 outer waters", "equation": "[FeI(H₂O)₅]²⁺ + I⁻ ⇌ [FeI₂(H₂O)₄]⁺ + H₂O", "known_error": "Against 553 binding constants that were measured, or follow from measured constants, ωB97M-V's values with 12 outer waters were 2.5 powers of ten off on average (50% of their mean size), with a mean error of +1.8. The other methods' average misses were: PBE0-D3(BJ) 3.3, r²SCAN-D4 2.9, CCSD(T) 2.5 (on 131). Between like-charged cases that differ only in the ion or the ligand, the 2741 changes were off by 67% of their measured mean size, and 92% of the 1754 of a power of ten or more had the right sign. Within one oxidation state, the 2708 changes were off by 67% of their measured mean size, and 92% of the 1736 of a power of ten or more had the right sign. The check of ωB97M-V, whose marks were 2 powers of ten, 50% and 85%, was missed. For the 270 with a ligand that we class, like this one, as binding by one donor, the mean error was +0.3, with a standard deviation of 1.9. For the 137 with this case's charges, the mean error was +1.3, with a standard deviation of 2.0. For the 19 with this ion, the mean error was +2.4, with a standard deviation of 4.2. For the 4 with this ligand, the mean error was −0.8.", "scatter": "Independent searches of one solute's outer waters scatter by about 6 kJ/mol, which here is a standard deviation of about 1.5 in the value.", "log₁₀ K of binding": {"ωB97M-V": -4.8, "PBE0-D3(BJ)": -4.5, "r²SCAN-D4": -4.5}, "agreement": "The 3 methods agree in sign, and span 0.3, or 6% of ωB97M-V's value. They share the structures and the model of the water, whose errors aren't in that spread."}, {"model": "with no outer waters", "equation": "[FeI(H₂O)₅]²⁺ + I⁻ ⇌ [FeI₂(H₂O)₄]⁺ + H₂O", "known_error": "Against 553 binding constants that were measured, or follow from measured constants, ωB97M-V's values with no outer waters were 9.3 powers of ten off on average (185% of their mean size), with a mean error of +9.3. The other methods' average misses were: PBE0-D3(BJ) 10.0, r²SCAN-D4 10.1, LC-ωPBE-D3(BJ) 10.4, CCSD(T) 9.1 (on 188). Between like-charged cases that differ only in the ion or the ligand, the 2741 changes were off by 121% of their measured mean size, and 93% of the 1754 of a power of ten or more had the right sign. Within one oxidation state, the 2708 changes were off by 120% of their measured mean size, and 93% of the 1736 of a power of ten or more had the right sign. The check of ωB97M-V, whose marks were 2 powers of ten, 50% and 85%, was missed. For the 270 with a ligand that we class, like this one, as binding by one donor, the mean error was +6.9, with a standard deviation of 5.1. For the 137 with this case's charges, the mean error was +7.7, with a standard deviation of 4.2. For the 19 with this ion, the mean error was +18.2, with a standard deviation of 9.7. For the 4 with this ligand, the mean error was +4.8.", "log₁₀ K of binding": {"ωB97M-V": 5.7, "PBE0-D3(BJ)": 7.2, "r²SCAN-D4": 7.0, "LC-ωPBE-D3(BJ)": 7.3}, "agreement": "The 4 methods agree in sign, and span 1.6, or 28% of ωB97M-V's value. They share the structures and the model of the water, whose errors aren't in that spread.", "in_another_continuum": {"ωB97M-V in C-PCM": 7.5}}], "free_energy's_parts_kJ_per_mol": {"ωB97M-V energy in a vacuum": -829.5, "ωB97M-V SMD solvation": 803.6, "B3LYP-D4 nuclear motion, with spin and symmetry": -6.7, "total with no outer waters": -32.7, "ωB97M-V change to the model with outer waters": 59.9, "total with 12 outer waters": 27.3}, "species": [{"species": "[FeI(H₂O)₅]²⁺", "spin": "sextet", "spins_tried": ["sextet"], "ωB97M-V_⟨S²⟩": 8.758, "coordination_number": 6, "shape": "octahedral", "opposite_each_other": ["H₂O and H₂O", "H₂O and H₂O", "H₂O and I"], "bonds_to_the_centre": [{"donor": "I", "B3LYP-D4_lengths_Å": [2.598], "ωB97M-V_bond_orders": [0.74]}, {"donor": "H₂O", "B3LYP-D4_lengths_Å": [2.073, 2.078, 2.084, 2.089, 2.152], "ωB97M-V_bond_orders": [0.24, 0.24, 0.23, 0.23, 0.16]}], "ωB97M-V_charges_e": {"Fe": 1.82, "I": -0.5, "H₂O, on average": 0.13}, "ωB97M-V_spin_on_the_centre": 4.28, "most_positive_proton": {"on": "O", "ωB97M-V_charge_e": 0.453, "B3LYP-D4_bond_length_Å": 0.973}, "ωB97M-V_levels_eV": {"highest filled": -9.71, "lowest empty": -2.451}, "ωB97M-V_dipole_D": 24.44, "ωB97M-V_SMD_solvation_energy_kJ_per_mol": -976.6, "B3LYP-D4_zero_point_energy_kJ_per_mol": 327.5, "symmetry_number": 4, "searched": {"relaxations by the learned potential": 396, "constitutions ranked by DFT": 12, "forms that DFT began to relax": 12}, "its_clusters_with_outer_waters": [{"hydrogen_bonds_given_to_the_outer_waters": 10, "hydrogen_bonds_taken_from_them": 2, "ωB97M-V_charge_on_them_e": 0.78, "B3LYP-D4_bonds_to_the_centre_Å": {"I": [2.672], "H₂O": [2.012, 2.052, 2.06, 2.101, 2.195]}, "ωB97M-V_chemical_potential_less_that_with_no_outer_waters_kJ_per_mol": -63.4}]}, {"species": "I⁻", "spin": "singlet", "ωB97M-V_most_negative_donor's_charge_e": -1.0, "ωB97M-V_levels_eV": {"highest filled": -8.031, "lowest empty": 1.075}, "ωB97M-V_dipole_D": 0.0, "ωB97M-V_SMD_solvation_energy_kJ_per_mol": -234.9, "B3LYP-D4_zero_point_energy_kJ_per_mol": 0.0, "symmetry_number": 1, "its_clusters_with_outer_waters": [{"hydrogen_bonds_given_to_the_outer_waters": 0, "hydrogen_bonds_taken_from_them": 4, "ωB97M-V_charge_on_them_e": -0.2, "ωB97M-V_chemical_potential_less_that_with_no_outer_waters_kJ_per_mol": -5.4}, {"hydrogen_bonds_given_to_the_outer_waters": 0, "hydrogen_bonds_taken_from_them": 5, "ωB97M-V_charge_on_them_e": -0.24, "ωB97M-V_chemical_potential_less_that_with_no_outer_waters_kJ_per_mol": -13.8}, {"hydrogen_bonds_given_to_the_outer_waters": 0, "hydrogen_bonds_taken_from_them": 4, "ωB97M-V_charge_on_them_e": -0.22, "ωB97M-V_chemical_potential_less_that_with_no_outer_waters_kJ_per_mol": -7.8}]}, {"species": "[FeI₂(H₂O)₄]⁺", "spin": "sextet", "spins_tried": ["sextet"], "ωB97M-V_⟨S²⟩": 8.76, "coordination_number": 6, "shape": "octahedral", "opposite_each_other": ["H₂O and H₂O", "H₂O and I", "H₂O and I"], "bonds_to_the_centre": [{"donor": "I", "B3LYP-D4_lengths_Å": [2.63, 2.667], "ωB97M-V_bond_orders": [0.65, 0.6]}, {"donor": "H₂O", "B3LYP-D4_lengths_Å": [2.106, 2.107, 2.179, 2.187], "ωB97M-V_bond_orders": [0.21, 0.21, 0.15, 0.14]}], "ωB97M-V_charges_e": {"Fe": 1.66, "I, on average": -0.55, "H₂O, on average": 0.11}, "ωB97M-V_spin_on_the_centre": 4.18, "most_positive_proton": {"on": "O", "ωB97M-V_charge_e": 0.448, "B3LYP-D4_bond_length_Å": 0.972}, "ωB97M-V_levels_eV": {"highest filled": -8.915, "lowest empty": -1.956}, "ωB97M-V_dipole_D": 19.12, "ωB97M-V_SMD_solvation_energy_kJ_per_mol": -377.1, "B3LYP-D4_zero_point_energy_kJ_per_mol": 262.8, "symmetry_number": 2, "searched": {"relaxations by the learned potential": 264, "constitutions ranked by DFT": 15, "forms that DFT began to relax": 13}, "other_forms": [{"form": "[FeI₂(H₂O)₃]⁺", "spin": "sextet", "shape": "trigonal bipyramidal", "donors": {"I": 2, "H₂O": 3}, "free_energy_above_it_with_no_outer_waters_kJ_per_mol": {"ωB97M-V": 17.9, "PBE0-D3(BJ)": 11.7, "r²SCAN-D4": 11.9, "LC-ωPBE-D3(BJ)": 13.4}}], "B3LYP-D4_harmonic_wavenumbers_cm⁻¹": "72i 54 65 90 100 109 120 130 147 157 161 166 178 191 209 264 273 332 345 378 429 464 499 599 615 659 667 1569 1576 1587 1590 3722 3724 3733 3735 3799 3801 3814 3814", "B3LYP-D4_atoms_Å": "Fe 0.000 0.000 0.000; I 2.319 -1.282 -0.302; I -0.154 1.211 -2.330; O -1.885 0.844 0.695; O -1.248 -1.607 -0.549; O 0.779 1.668 1.024; O -0.090 -0.836 2.018; H -1.125 -2.048 -1.406; H 1.058 1.476 1.936; H -2.604 0.205 0.834; H -0.978 -0.968 2.390; H 1.493 2.194 0.626; H -1.322 -2.317 0.112; H 0.409 -1.646 2.217; H -1.830 1.367 1.513", "its_clusters_with_outer_waters": [{"hydrogen_bonds_given_to_the_outer_waters": 7, "hydrogen_bonds_taken_from_them": 5, "ωB97M-V_charge_on_them_e": 0.49, "B3LYP-D4_bonds_to_the_centre_Å": {"I": [2.648, 2.849], "H₂O": [2.046, 2.046, 2.1, 2.165]}, "ωB97M-V_chemical_potential_less_that_with_no_outer_waters_kJ_per_mol": -21.5}], "the_first_cluster's_B3LYP-D4_atoms_Å": "Fe 0.000 0.000 0.000; I 2.251 -1.080 -1.372; I -0.421 1.968 -1.720; O -1.662 0.397 1.220; O -1.264 -1.301 -0.947; O 1.198 1.132 1.213; O 0.432 -1.553 1.446; H -1.270 -1.444 -1.942; H 1.846 0.643 1.803; H -2.141 -0.410 1.550; H 0.077 -1.370 2.372; H 1.686 1.947 0.877; H -1.358 -2.187 -0.514; H 1.374 -1.753 1.558; H -1.409 0.905 2.035; O 2.953 0.031 2.858; H 2.997 -0.941 3.038; H 3.847 0.277 2.578; O -2.828 -1.825 2.267; H -2.508 -2.571 1.713; H -3.792 -1.912 2.314; O 3.040 -2.670 3.397; H 2.972 -3.166 2.541; H 3.895 -2.925 3.778; O 0.933 -3.016 5.136; H 0.621 -3.933 5.095; H 1.704 -2.977 4.519; O -0.594 -1.195 3.840; H -0.149 -1.894 4.385; H -1.483 -1.525 3.597; O -0.622 1.549 3.451; H 0.168 1.672 2.892; H -0.525 0.633 3.795; O 2.544 3.243 0.405; H 3.032 2.951 -0.406; H 3.231 3.438 1.060; O 2.796 -3.922 0.983; H 2.748 -3.239 0.289; H 1.953 -4.398 0.911; O -1.299 -1.724 -3.540; H -2.140 -2.116 -3.824; H -0.618 -2.426 -3.688; O 0.779 -3.509 -3.740; H 1.347 -3.062 -3.086; H 0.579 -4.371 -3.340; O -1.344 -3.489 0.631; H -1.190 -4.421 0.419; H -0.511 -3.135 1.009; O 3.728 2.270 -1.867; H 4.696 2.226 -1.835; H 3.439 1.339 -1.845"}], "run_times": ["a search by a learned potential (OrbMol-v2, with a cheap continuum), with single points by B3LYP-D4 in C-PCM water in PySCF, 2 runs (3 to 20 atoms): 18 to 559 s each on 8 vCPUs (AMD EPYC).", "relaxation of the likeliest forms by B3LYP-D4 in C-PCM water, in PySCF, 5 runs (15 to 20 atoms): 231 to 1,508 s each on 8 vCPUs (AMD EPYC).", "a search by a learned potential (OrbMol-v2, with a cheap continuum), with single points and forces by B3LYP-D4 in C-PCM water in PySCF, 2 runs (18 to 20 atoms): 655 to 689 s each on 8 vCPUs (AMD EPYC, Intel Xeon).", "a search by a learned potential (OrbMol-v2, with a cheap continuum and a closed-shell stand-in for the centre), with single points and forces by B3LYP-D4 in C-PCM water in PySCF, 2 runs (15 to 17 atoms): 169 to 257 s each on 8 vCPUs (AMD EPYC, Intel Xeon).", "relaxation of the likeliest forms by B3LYP-D4 in C-PCM water, in PySCF (3 atoms): 17 s on 4 vCPUs (AMD EPYC).", "vibrations by B3LYP-D4 in C-PCM water, in PySCF (3 atoms): 5 s on 4 vCPUs (AMD EPYC).", "def2-TZVPD single points in PySCF, in four functionals in SMD water, and in ωB97M-V also in C-PCM and a vacuum, 7 runs (1 to 17 atoms): 9 to 728 s each on 4 vCPUs (AMD EPYC, Intel Xeon).", "vibrations by B3LYP-D4 in C-PCM water, in PySCF, 4 runs (12 to 17 atoms): 185 to 554 s each on 16 vCPUs (AMD EPYC, Intel Xeon).", "a search of outer waters by a learned potential (OrbMol-v2, with a cheap continuum), 5 runs (37 to 53 atoms): 407 to 1,024 s each on 32 vCPUs (AMD EPYC).", "relaxation with outer waters by B3LYP-D4 in C-PCM water, in PySCF, 5 runs (37 to 53 atoms): 264 to 1,414 s each on 16 vCPUs (AMD EPYC, Intel Xeon).", "vibrations with outer waters by B3LYP-D4 in C-PCM water, in PySCF, 9 runs (37 to 53 atoms): 628 to 5,401 s each on 32 vCPUs (AMD EPYC, Intel Xeon).", "def2-TZVPD single points in PySCF, in three functionals in SMD water, 2 runs (51 to 53 atoms): 1,698 to 2,214 s each on 16 vCPUs (AMD EPYC, Intel Xeon).", "single point by B3LYP-D4 in C-PCM water, in PySCF (1 atoms): 11 s on 4 vCPUs (Intel Xeon).", "def2-TZVPD single points in PySCF, in three functionals in SMD water, 3 runs (37 atoms): 615 to 781 s each on 8 vCPUs (AMD EPYC)."]}